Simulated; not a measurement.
{"what": "The passage of one Pd atom through monolayer GaS with one S vacancy in the upper face.", "series": ["Metals through monolayer GaS with one S vacancy in the upper face (the metal changes)", "Pd through openings in monolayer GaS (the opening changes)", "Pd through sheets with one chalcogen vacancy in the upper face (the sheet changes)"], "method": "Plane-wave PAW DFT in our DFT code, with a smooth cutoff about 390 eV, Gaussian smearing of 0.01 eV, a dipole correction and a search for lower electronic states at each minimum and top. Structures, and every value that names no other method, are from r²SCAN+rVV10 on Γ alone, at its own lattice constant. The values of HSE06+rVV10, rev-vdW-DF2, RPBE are single points at those structures, and not their own minima or saddles. HSE06's rVV10 has our DFT code's own fitted damping. RPBE has no dispersion. Each value under energies includes the change that r²SCAN+rVV10 gave on a Γ-centred 3×3 k-mesh. The periodic cell is neutral, with one guest, and the sheet free-standing, with no substrate, metal film or field. Energies are static, with no zero-point or thermal terms, and with collinear spin and no spin–orbit coupling.", "search": "The learned potential PET-MAD-S 1.6 proposed the structures: it dropped the atom on up to ten spots of each face (or of one, where they're alike) and put it at 16 random places in the sheet, all within 2.7 Å of the defect's middle, and relaxed 7 ways through, of which 1 had its minima relaxed in DFT. The minima and tops given here were then relaxed in r²SCAN+rVV10, with every atom free and the cell fixed, the tops by a climbing elastic band. The atom was also dropped into the widest channel in r²SCAN+rVV10 itself. The path is the lowest over all those hops, which may be joined through copies by symmetry. Hops that looked far lower than the highest weren't climbed. No path was tried on which the atom stays behind in place of one of the sheet's, so a lower route may exist. The landings and the path were chosen on the coarser k-mesh. In choosing the deepest minimum, one more within 0.15 eV of the lowest was also compared on the finer one.", "lab_check": "The barriers are unchecked, as we found no measured one for a metal's passage through a known opening. Against related measurements, mostly on supported sheets or bulk crystals, r²SCAN+rVV10 missed two of our marks. Taking a top under the free atom's energy plus 0.3 eV as passable, it gave 4 of 5 reported outcomes (3 of them inferred with DFT's help), but not the only one that was blocked, Au at bilayer silica. For K on graphene it gave a binding 46% (0.46 eV) stronger, and a height just over 7% lower, than those on graphite, against marks of 25% and 7%. It met our marks on 6 bond lengths in graphene's holes (1.2% off on average; 4 are EXAFS fits of N-doped carbon powders) and on adatoms' sites and magnetism (5 of 6 right, but not Co's site).", "known_errors": "The search can miss a lower path or minimum. A second one, with other random starts and twice the effort, moved 5 of 58 random cases' barriers by over 0.1 eV: one down by 0.4 eV (53%), and four up by 8 to 14%. Another learned potential led DFT to a barrier over 0.1 eV lower in 2 of 27 (by 4 to 5%), and to such a deeper minimum in 1 of 28 (by 7% of its binding). Cells about twice as large moved 10 barriers by 0.05 eV on average (1.5% of their mean, but 45% of the smallest), and their binding energies by up to 7%, though the cases that depend most on the k-mesh weren't among them. In 4 cases VASP, on the same structures, differed by up to 0.02 eV in the barrier (at most 8%) and up to 0.13 eV in the binding energy (29% of that one).", "definitions": "A minimum counts if the guest has pulled none of the sheet's atoms from its place and lies within 3.5 Å of the defect's axis, or else only where no other was found. A landing is the lowest such one that an atom dropped from that side relaxed into, which can lie within the sheet, or at which the proposed paths stopped at over 2.8 Å from the middle on that side, if the way from there has the same top. A barrier is the path's top over that landing, so it leaves out the energy to get away again afterwards. The binding energy is the free atom's and the empty sheet's, less that of the deepest minimum that counts, which needn't lie on the path. A height is over the sheet's middle plane, as that lies about the atom. The solid metal is fcc Pd. An atom is out of its place if it has lost over half of its bonds or, except at a landing, if the guest has taken its site. Such exchanges weren't searched for, and can lie much deeper.", "empty_sheet": {"cell": "Ga32S31", "unstrained_lattice_constant_A": 3.577, "faces_are_alike": false, "widest_straight_channel_radius_to_the_nuclei_A": 1.96, "cell_moment_muB": {"r²SCAN+rVV10": 0.0, "HSE06+rVV10": 0.0, "rev-vdW-DF2": 0.0, "RPBE": 0.0}, "highest_filled_and_lowest_empty_level_from_the_upper_vacuum_eV": {"r²SCAN+rVV10": [-6.12, -4.05], "HSE06+rVV10": [-6.36, -3.89]}, "about": "This is the lowest form that was found from starts near the plain cut. One whose atoms have hopped to other sites could be lower.", "largest_move_as_the_opening_relaxed_A": 0.27}, "free_atom_moment_muB": {"r²SCAN+rVV10": 0.0, "HSE06+rVV10": 0.0, "rev-vdW-DF2": 0.0, "RPBE": 0.0}, "outcome": "On the way from below the atom meets a trap, out of which it has to climb about 0.8 eV in r²SCAN+rVV10, more than the barrier from that side.", "energies": {"barrier_from_above_eV": {"r²SCAN+rVV10": 3.08, "HSE06+rVV10": 2.95, "rev-vdW-DF2": 2.82, "RPBE": 2.96}, "barrier_from_below_eV": {"r²SCAN+rVV10": 0.39, "HSE06+rVV10": 0.42, "rev-vdW-DF2": 0.47, "RPBE": 0.65}, "binding_energy_eV": {"r²SCAN+rVV10": 5.11, "HSE06+rVV10": 4.64, "rev-vdW-DF2": 4.57, "RPBE": 3.68}, "top_over_the_free_atom_eV": {"r²SCAN+rVV10": -1.99, "HSE06+rVV10": -1.5, "rev-vdW-DF2": -1.66, "RPBE": -0.64}, "top_over_the_deepest_minimum_eV": {"r²SCAN+rVV10": 3.12, "HSE06+rVV10": 3.14, "rev-vdW-DF2": 2.91, "RPBE": 3.04}, "deepest_minimum_over_the_solid_metal_eV": {"r²SCAN+rVV10": -0.67}, "top_over_the_solid_metal_eV": {"r²SCAN+rVV10": 2.45}, "deepest_minimum_over_an_adatom_on_the_perfect_sheet_eV": {"r²SCAN+rVV10": -2.84, "HSE06+rVV10": -2.76, "rev-vdW-DF2": -2.6, "RPBE": -2.49}, "top_over_an_adatom_on_the_perfect_sheet_eV": {"r²SCAN+rVV10": 0.28, "HSE06+rVV10": 0.38, "rev-vdW-DF2": 0.31, "RPBE": 0.55}}, "rates": {"about": "log₁₀ of the passages a second of an atom at the upper landing, by Arrhenius's law with an assumed, and not calculated, attempt frequency of 10¹³ per second. It leaves out getting away on the far side, and the atom's leaving by easier ways.", "at_100_C": {"r²SCAN+rVV10": -28.6, "HSE06+rVV10": -26.8, "rev-vdW-DF2": -25.1, "RPBE": -27.0, "spread_in_decades": 3.5}, "at_400_C": {"r²SCAN+rVV10": -10.1, "HSE06+rVV10": -9.1, "rev-vdW-DF2": -8.1, "RPBE": -9.2, "spread_in_decades": 1.9}}, "landing_from_above": {"height_A": 2.6, "nearest_neighbours_A": {"Ga": [2.41, 2.41, 2.41]}, "guest_hirshfeld_moment_muB": 0.0, "guest_bader_charge_e": -0.43, "largest_move_of_a_sheet_atom_A": 0.18, "cell_moment_muB": {"r²SCAN+rVV10": 0.0, "HSE06+rVV10": 0.0, "rev-vdW-DF2": 0.0, "RPBE": 0.0}, "highest_filled_and_lowest_empty_level_from_the_upper_vacuum_eV": {"r²SCAN+rVV10": [-6.21, -3.6], "HSE06+rVV10": [-6.48, -3.47]}}, "landing_from_below": {"height_A": -3.04, "nearest_neighbours_A": {"S": [2.23, 2.32], "Ga": [2.35]}, "guest_hirshfeld_moment_muB": 0.0, "guest_bader_charge_e": 0.0, "sheet_bonds_opened": ["Ga–S from 2.33 to 3.39 Å"], "largest_move_of_a_sheet_atom_A": 0.87, "cell_moment_muB": {"r²SCAN+rVV10": 0.0, "HSE06+rVV10": 0.0, "rev-vdW-DF2": 0.0, "RPBE": 0.0}, "highest_filled_and_lowest_empty_level_from_the_upper_vacuum_eV": {"r²SCAN+rVV10": [-6.14, -4.11], "HSE06+rVV10": [-6.48, -3.95]}}, "deepest_minimum": {"nearest_neighbours_A": {"Ga": [2.33, 2.33, 2.33, 2.52, 2.52, 2.52]}, "guest_hirshfeld_moment_muB": 0.0, "guest_bader_charge_e": -0.93, "largest_move_of_a_sheet_atom_A": 0.62, "cell_moment_muB": {"r²SCAN+rVV10": 0.0, "HSE06+rVV10": 0.0, "rev-vdW-DF2": 0.0, "RPBE": 0.0}, "highest_filled_and_lowest_empty_level_from_the_upper_vacuum_eV": {"r²SCAN+rVV10": [-5.85, -3.7], "HSE06+rVV10": [-6.09, -3.62]}}, "top_of_the_path": {"height_A": -1.18, "nearest_neighbours_A": {"Ga": [2.34, 2.34, 2.37], "S": [2.45, 2.45, 2.59]}, "guest_hirshfeld_moment_muB": 0.0, "guest_bader_charge_e": -0.14, "largest_move_of_a_sheet_atom_A": 0.31, "cell_moment_muB": {"r²SCAN+rVV10": 0.0, "HSE06+rVV10": 0.0, "rev-vdW-DF2": 0.0, "RPBE": 0.0}, "highest_filled_and_lowest_empty_level_from_the_upper_vacuum_eV": {"r²SCAN+rVV10": [-6.08, -4.19], "HSE06+rVV10": [-6.41, -4.04]}, "energy_of_bending_the_sheet_alone_eV": 1.29}, "path": {"about": "From above to below, in r²SCAN+rVV10, without the finer mesh. Energies count from the landing from above, and the images' include the smearing's entropy.", "steps": [{"minimum_eV": 0.0, "height_A": 2.6, "nearest_neighbours_A": {"Ga": [2.41, 2.41, 2.41]}}, {"hop": "climbed", "top_eV": 2.32, "images_height_A": [2.6, 2.45, 2.04, 1.3, 0.95, 0.66, 0.54, 0.36, 0.31], "images_eV": [0.0, 0.58, 1.64, 2.32, 2.09, 1.85, 1.78, 1.63, 1.54], "images_cell_moment_muB": [0, 0, 0, 0, 0, 0, 0, 0, 0]}, {"minimum_eV": 1.54, "height_A": 0.31, "nearest_neighbours_A": {"Ga": [2.4, 2.43, 2.46, 2.46, 2.5, 2.53], "S": [2.53]}}, {"hop": "climbed", "top_eV": 3.17, "images_height_A": [0.31, 0.24, 0.49, 0.31, -0.02, -1.18, -2.1, -2.69, -3.03], "images_eV": [1.54, 1.61, 1.77, 1.89, 2.08, 3.17, 2.97, 2.8, 2.72], "images_cell_moment_muB": [0, 0, 0, 0, 0, 0, 0, 0, 0]}, {"minimum_eV": 2.72, "height_A": -3.04, "nearest_neighbours_A": {"S": [2.23, 2.32], "Ga": [2.35]}}], "crosses_this_far_from_the_axis_A": 2.0}, "structures": {"about": "Cartesian positions in Å, from r²SCAN+rVV10, of the guest and of 24 of the sheet's atoms about its way.", "cell": [[14.308, 0.0, 0.0], [-7.154, 12.391, 0.0], [0.0, 0.0, 19.0]], "empty": ["Ga -1.56 0.90 1.17", "Ga -1.74 1.00 -1.29", "S 0.00 0.00 -2.47", "S -1.74 2.99 2.26", "S -1.79 3.10 -2.29", "Ga 0.00 -1.80 1.17", "Ga 0.00 -2.01 -1.29", "S 1.72 -3.00 2.26", "S 1.79 -3.10 -2.29", "Ga 1.56 0.90 1.17", "Ga 1.74 1.00 -1.29", "S 3.46 0.01 2.26", "S 3.58 0.00 -2.29", "S 1.74 2.99 2.26", "S 1.79 3.10 -2.29", "Ga -5.32 1.03 1.24", "Ga -5.35 1.03 -1.20", "S -3.46 0.01 2.26", "S -3.58 0.00 -2.29", "Ga -1.77 -5.13 1.24", "Ga -3.57 -2.06 1.22", "Ga -3.59 -2.07 -1.22", "S -1.72 -3.00 2.26", "S -1.79 -3.10 -2.29"], "landing_from_above": ["Pd 0.00 0.00 2.55", "Ga -1.71 0.99 1.18", "Ga -1.78 1.03 -1.26", "S 0.00 0.00 -2.36", "S -1.77 3.07 2.29", "S -1.79 3.11 -2.30", "Ga 0.00 -1.98 1.18", "Ga 0.00 -2.05 -1.26", "S 1.77 -3.07 2.29", "S 1.80 -3.10 -2.30", "Ga 1.71 0.99 1.18", "Ga 1.78 1.03 -1.26", "S 3.54 0.00 2.29", "S 3.58 -0.01 -2.30", "S 1.77 3.07 2.29", "S 1.79 3.11 -2.30", "Ga -5.35 1.03 1.23", "Ga -5.36 1.03 -1.21", "S -3.54 0.00 2.29", "S -3.58 0.00 -2.30", "Ga -1.78 -5.15 1.23", "Ga -3.57 -2.06 1.22", "Ga -3.58 -2.07 -1.22", "S -1.77 -3.07 2.28", "S -1.80 -3.10 -2.30"], "landing_from_below": ["Pd -0.90 -1.33 -3.14", "Ga -1.59 0.89 0.98", "Ga -1.63 0.98 -1.53", "S 0.12 0.65 -3.04", "S -1.74 2.94 2.17", "S -1.85 3.19 -2.28", "Ga 0.02 -1.70 1.27", "Ga 0.02 -2.16 -1.15", "S 1.73 -3.01 2.29", "S 1.81 -3.15 -2.25", "Ga 1.57 0.87 1.07", "Ga 1.71 1.01 -1.42", "S 3.46 0.01 2.22", "S 3.60 -0.04 -2.30", "S 1.73 2.95 2.21", "S 1.85 3.18 -2.24", "Ga -5.34 1.04 1.23", "Ga -5.37 1.04 -1.21", "S -3.44 0.02 2.17", "S -3.62 -0.02 -2.30", "Ga -1.76 -5.14 1.30", "Ga -3.59 -2.08 1.23", "Ga -3.64 -2.09 -1.20", "S -1.73 -2.99 2.26", "S -1.91 -3.22 -2.26"], "deepest_minimum": ["Pd 0.00 0.00 0.23", "Ga -1.74 1.01 1.39", "Ga -1.57 0.90 -1.52", "S 0.00 0.00 -3.09", "S -1.80 3.11 2.35", "S -1.78 3.11 -2.30", "Ga 0.00 -2.01 1.40", "Ga 0.00 -1.81 -1.52", "S 1.79 -3.11 2.35", "S 1.80 -3.10 -2.31", "Ga 1.74 1.01 1.40", "Ga 1.57 0.90 -1.52", "S 3.59 0.01 2.35", "S 3.58 -0.01 -2.31", "S 1.80 3.11 2.35", "S 1.78 3.11 -2.30", "Ga -5.37 1.05 1.24", "Ga -5.34 1.04 -1.20", "S -3.59 0.01 2.35", "S -3.58 -0.01 -2.30", "Ga -1.78 -5.17 1.24", "Ga -3.56 -2.05 1.23", "Ga -3.56 -2.06 -1.21", "S -1.79 -3.11 2.35", "S -1.80 -3.10 -2.31"], "top_of_the_path": ["Pd -1.80 -1.04 -1.26", "Ga -1.50 0.96 1.15", "Ga -1.66 1.30 -1.35", "S 0.13 0.08 -2.58", "S -1.76 3.03 2.32", "S -1.79 3.25 -2.41", "Ga 0.08 -1.78 1.15", "Ga 0.29 -2.08 -1.35", "S 1.75 -3.04 2.32", "S 1.92 -3.17 -2.41", "Ga 1.52 0.88 1.14", "Ga 1.76 1.02 -1.29", "S 3.43 0.00 2.26", "S 3.61 -0.01 -2.27", "S 1.71 2.98 2.26", "S 1.80 3.13 -2.27", "Ga -5.33 1.04 1.24", "Ga -5.37 1.04 -1.18", "S -3.43 0.01 2.18", "S -3.70 0.04 -2.36", "Ga -1.76 -5.14 1.24", "Ga -3.63 -2.09 1.22", "Ga -3.85 -2.22 -1.22", "S -1.71 -2.98 2.18", "S -1.82 -3.23 -2.36"]}, "run_times": ["relaxation with r²SCAN+rVV10 in our DFT code (4 atoms): 8 s on 8 vCPUs (AMD EPYC).", "starting structures, relaxed by the learned potential PET-MAD-S 1.6 (63 atoms): 28 s on 4 vCPUs (AMD EPYC).", "r²SCAN+rVV10 relaxations in our DFT code, with searches for lower electronic states, 24 runs (63 to 64 atoms): 27 to 118 s each on 16 vCPUs (AMD EPYC, Intel Xeon 6975P-C).", "a search for resting places and paths, by the learned potential PET-MAD-S 1.6 (64 atoms): 454 s on 8 vCPUs (AMD EPYC).", "r²SCAN+rVV10 climbing elastic band in our DFT code, with a search for lower electronic states at its top, 2 runs (64 atoms): 215 to 267 s each on 16 vCPUs (AMD EPYC).", "single points in our DFT code, with searches for lower electronic states, by r²SCAN+rVV10, rev-vdW-DF2, RPBE, 6 runs (1 to 64 atoms): 144 to 293 s each on 16 vCPUs (AMD EPYC, AMD EPYC 9755).", "HSE06+rVV10 single point in our DFT code, started from r²SCAN+rVV10's, with searches for lower electronic states, 5 runs (1 to 64 atoms): 18 to 21 s each on one H200.", "HSE06+rVV10 single point in our DFT code, started from r²SCAN+rVV10's, with searches for lower electronic states (64 atoms): 21 s on one H100.", "single points in our DFT code, with searches for lower electronic states, by r²SCAN+rVV10 (63 atoms): 26 s on 16 vCPUs (AMD EPYC).", "r²SCAN+rVV10 relaxation of the solid metal in our DFT code (1 atoms): 17 s on 8 vCPUs (AMD EPYC)."]}